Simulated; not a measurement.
{"formula": "BaCu6Ge2S8", "space_group": "Pbcm", "property": "point defect", "of": {"defect": "Ba on Cu's site", "site": ["Cu", "8e", 0.4424, 0.5926, 0.5469]}, "method": {"name": "HSE06 supercell at one k-point, with the atoms held where r²SCAN left them after a search in PBEsol, and corrected for its size", "program": "VASP 6.6.1, with our DFT code for the band gap and the permittivities, and pydefect 0.10.1 for the correction"}, "notes": ["This Ba has its usual valence at a charge of +1, so at −1 the last electrons may be trapped on the host's atoms beside it. Only the nearest neighbours are listed, so longer bonds may be left out.", "The remaining notes are on the crystal's structure and ground state.", "r²SCAN puts Cu's and Ag's filled d levels too high, so such a compound's gap is typically 0.6 to 1.1 eV too narrow, and can close."], "structure": {"cell": {"a": 6.109, "b": 11.979, "c": 17.485}, "sites": [["Ba", "4d", 0.0693, 0.2281, 0.25], ["Cu", "8e", 0.0517, 0.0042, 0.6285], ["Cu", "8e", 0.4424, 0.5926, 0.5469], ["Cu", "8e", 0.4924, 0.2059, 0.1247], ["Ge", "4c", 0.0082, 0.25, 0], ["Ge", "4d", 0.4566, 0.9573, 0.25], ["S", "4d", 0.1903, 0.4962, 0.25], ["S", "4d", 0.4219, 0.7716, 0.25], ["S", "8e", 0.2251, 0.63, 0.0556], ["S", "8e", 0.2285, 0.1656, 0.584], ["S", "8e", 0.3128, 0.0269, 0.1404]], "relaxed_in": "r²SCAN", "starting_structure": "a calculated one from the Materials Project"}, "values": {"host_band_gap_eV": 2.09, "stable_charges": [1, -1], "transition_levels": [{"charges": "+1/-1", "above_valence_band_eV": 1.66, "below_conduction_band_eV": 0.43}]}, "ground_state": {"method": "r²SCAN", "program": "our DFT code", "energy_above_hull_meV_per_atom": 24, "magnetic_order": "none"}, "notes_on_the_results": {"notes": ["Charges from +1 to −1 were calculated, in a supercell of 136 atoms whose images lie 12.2 Å apart. There, at one mean-value k-point, away from Γ, VASP relaxed 13 defect structures with PBEsol, and then, with r²SCAN, the best at each charge that the defect held. A relaxation stops, often at its first step in the second functional, once it is predicted to gain under 4 meV more in the first or 8 meV in the second, and that gain is counted. One that runs out of steps may have up to 50 meV left. The size correction (after Kumagai and Oba) uses a static permittivity of 11.2 to 12.6 by axis. Of three sites it is on the one that is lowest at a charge of +1, by 0.93 and 1.08 eV in PBEsol. Its other charges were started only there, and on another site its levels may differ.", "VASP then ran HSE06 on three of the defect's structures and on the perfect cell, with the atoms held. Those are the states that were stable in r²SCAN or might become so, and the hybrid hasn't tested any other charge. The valence-band top is the perfect cell's highest level, moved by r²SCAN's step from its k-point to the true top, and the gap of 2.1 eV is HSE06's by our DFT code.", "As the Fermi level rises through the gap, the defect's charge goes from +1 to −1. (+1/−1) lies 1.66 eV above the valence-band top and 0.43 eV below the conduction-band bottom. It takes more than one electron at once (negative U), and there the charge 0 lies 0.20 eV higher.", "Counting from the valence-band top, the study from r²SCAN's energies, in the same gap, has (+1/−1) at 1.63 eV.", "At a charge of +1, it has 6 S at 2.94 to 3.55 Å and 3 Cu at 3.04 to 3.39 Å, where Cu had 4 S at 2.27 to 3.36 Å and 3 Cu at 2.80 to 3.32 Å, and lies 0.4 Å off the site, and one S atom has moved 0.9 Å away from the defect's site. At a charge of −1, it has 6 S at 2.96 to 3.59 Å, 4 Cu at 3.05 to 3.53 Å and 1 Ge at 3.61 Å, where Cu had 5 S at 2.27 to 3.58 Å, 4 Cu at 2.80 to 3.50 Å and 1 Ge at 3.44 Å, and lies 0.3 Å off the site, and 2 S atoms have moved 0.7 to 0.9 Å off their sites."], "on_the_method": {"known_error": "This sort of defect wasn't checked systematically, but donors' levels deeper than 0.1 eV were 0.3 eV from measured ones on average, and anion vacancies' 0.5 eV."}}, "run_times": {"this_property": ["Our DFT code, r²SCAN single point (68 atoms, 8 k-points): 21 s on 16 vCPUs (AMD EPYC).", "Our DFT code, HSE06 single point with band energies (68 atoms, 4 k-points, bands at 3 k-points): 11 min on 32 vCPUs (AMD EPYC).", "Our DFT code, r²SCAN single point with band energies (68 atoms, 20 k-points, bands at 4 k-points): 33 s on 16 vCPUs (AMD EPYC).", "Our DFT code, r²SCAN DFPT Γ-point phonons, permittivity and Born charges with their ground state (68 atoms, 24 k-points, further k-points of its own for the field's response): 22 min on 16 vCPUs (AMD EPYC).", "pydefect, finite-size charge corrections, 20 runs: 2 to 7 s each on 4 vCPUs, summing to 56 s.", "Its runs, timed or not, include those on the perfect crystal, and the semilocal search for the defect's structures."]}}